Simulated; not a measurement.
{"formula": "La3Cr2AmV2O12", "space_group": "P2", "property": "relaxed structure and formation energy", "method": {"name": "r²SCAN+U (U = 1 eV on Cr and 1 eV on V)", "program": "dft", "known_error": "On oxides and halides with a U in our tests, it missed measured formation enthalpies by 0.03 eV per atom and volumes by 1% on average."}, "notes": ["DFT took every step of the relaxation. No distortion of lower symmetry was looked for, except any that an order of spins or orbitals brings, so the crystal may be unstable against one.", "The values with spin–orbit coupling rest on a further run, with no atom moved and the spins started along c. All the others leave it out. With Pa to Cm we haven't tested the coupling's effect on the formation energy against measurement, and it can differ much between functionals and between programs.", "The hull is built from a list of measured and predicted phases of these elements, in the same method. Most of those were relaxed by a learned potential and then loosely by DFT, which in a few left the potential's cell as it was.", "The energies of the metals with a U, and of O₂, F₂ and Cl₂, each have a shift that is fitted to measured formation enthalpies.", "The density takes Am's mass number as 243.", "A label such as La1 counts that element's sites, in the structure's order.", "Our list of phases has no other structure of this formula, so none was compared.", "Nearly all the compounds of Am from which the hull is built are copies of like elements' compounds, so a missing competing phase is likelier than usual.", "A partly filled 5f shell has several states in r²SCAN, and a calculation can end in one that is up to 0.1 eV per atom above the lowest, with another gap and another ranking of the magnetic orders. An order of the 5f electrons can distort a crystal far more here than it really does: in our tests it strained a cubic one by 3.5%. In our tests against measurement, r²SCAN bound trivalent americium too weakly, by about 0.8 eV for each Am atom, and tetravalent by 0.4. So it can make americium divalent where it really isn't.", "The moments on americium are the spins alone, without the orbital moment. In trivalent americium, the usual kind, the orbital moment cancels the spin, so americium may really have no moment.", "Americium has no stable isotope, so this crystal is radioactive.", "Its gap is called direct or indirect in the zone of the magnetic cell, which is twice as large as the crystal's primitive cell and folds its bands. r²SCAN puts the filled 5f levels of americium too high and the empty ones too low, so the real gap may be much wider than r²SCAN's, as it was by 1.5 to 2 eV in our tests of three dioxides.", "r²SCAN+U can choose the wrong magnetic order, or give one to a crystal that really has none."], "caution": "Some of these results are doubtful; see the notes after them.", "structure": {"cell": {"a": 3.941, "b": 7.788, "c": 7.687, "beta": 90.01}, "sites": [["La", "1a", 0, 0, 0], ["La", "1a", 0, 0.4935, 0], ["La", "1b", 0, 0.9938, 0.5], ["Cr", "2e", 0.4984, 0.2441, 0.7481], ["Am", "1b", 0, 0.4857, 0.5], ["V", "2e", 0.4985, 0.7415, 0.7478], ["O", "1c", 0.5, 0.2961, 0], ["O", "1c", 0.5, 0.6937, 0], ["O", "1d", 0.5, 0.1888, 0.5], ["O", "1d", 0.5, 0.795, 0.5], ["O", "2e", 0.001, 0.741, 0.2502], ["O", "2e", 0.0015, 0.246, 0.2517], ["O", "2e", 0.4945, 0.4899, 0.6919], ["O", "2e", 0.4997, 0.9966, 0.1999]], "relaxed_in": "r²SCAN+U (U = 1 eV on Cr and 1 eV on V)", "before_relaxation": {"source": "a guess, made by putting other elements into another crystal's structure, with its cell estimated from like compounds, by learned potentials and a fit to DFT's volumes", "space_group": "Pmm2", "cell": {"a": 3.793, "b": 7.772, "c": 7.779}, "sites": [["La", "1a", 0, 0, 0], ["La", "1a", 0, 0, 0.4955], ["La", "1b", 0, 0.5, 0.4985], ["Cr", "2h", 0.5, 0.2507, 0.2489], ["Am", "1b", 0, 0.5, 0.0041], ["V", "2h", 0.5, 0.2509, 0.7505], ["O", "1c", 0.5, 0, 0.2483], ["O", "1c", 0.5, 0, 0.7465], ["O", "1d", 0.5, 0.5, 0.246], ["O", "1d", 0.5, 0.5, 0.7568], ["O", "2g", 0, 0.2525, 0.2469], ["O", "2g", 0, 0.2517, 0.7511], ["O", "2h", 0.5, 0.249, 0.4969], ["O", "2h", 0.5, 0.2554, 0.0023]]}}, "values": {"formation_energy_eV_per_atom": -3.128, "energy_above_hull_meV_per_atom": 31, "band_gap_eV": 0.41, "gap_is_direct": false, "least_direct_gap_eV": 0.45, "density_g_per_cm3": 7.44, "volume_Å3_per_atom": 11.8, "magnetic_order": "antiferromagnetic", "kind_of_order_is_decided_in_this_method": true, "net_moment_μB_per_formula_unit": 0.0, "formation_energy_with_spin_orbit_eV_per_atom": -3.131, "band_gap_with_spin_orbit_eV": 0.45, "dimensions_of_bonding": 3, "is_polar": true, "nearest_neighbours_Å": {"V–O": 1.95, "Cr–O": 1.96, "Am–O": 2.44, "La–O": 2.49}, "neighbours": {"La1 and La3": "12 O at 2.49 to 3.09 Å [distorted LaO₁₂ cuboctahedron]", "La2": "12 O (8 at 2.50 to 2.73 and 4 at 3.07 to 3.09 Å) [distorted LaO₁₂ cuboctahedron]", "Cr": "6 O (2 at 1.96, 3 at 1.97 and 1 at 1.98 Å) [CrO₆ octahedron]", "Am": "12 O at 2.44 to 3.11 Å", "V": "6 O at 1.95 to 2.03 Å [VO₆ octahedron]", "O1": "2 Cr at 1.98 Å (156° apart) and 4 La (2 at 2.50 and 2 at 3.03 Å)", "O2": "2 V at 1.97 Å (158° apart) and 4 La (2 at 2.51 and 2 at 3.09 Å)", "O3": "2 Cr at 1.96 Å (155° apart), 2 La at 2.49 Å and 2 Am at 3.04 Å", "O4": "2 V at 1.95 Å (155° apart), 2 La at 2.51 Å and 2 Am at 3.11 Å", "O5": "2 V at 1.97 Å (179° apart), 3 La (1 at 2.72, 1 at 2.75 and 1 at 2.79 Å) and 1 Am at 2.76 Å", "O6": "2 Cr at 1.97 Å (179° apart), 1 Am at 2.67 Å and 3 La (1 at 2.72, 1 at 2.73 and 1 at 2.74 Å)", "O7": "1 Cr at 1.96 Å, 1 V at 2.01 Å (Cr–O–V 155°), 2 Am at 2.44 and 2.48 Å and 2 La at 3.07 and 3.09 Å", "O8": "1 Cr at 1.97 Å, 1 V at 2.03 Å (Cr–O–V 157°) and 4 La (2 at 2.50 and 2 at 3.03 Å)"}, "shortest_distances_of_other_pairs_Å": {"Cr–Am": 3.32, "La–Cr": 3.35, "La–V": 3.37, "Am–V": 3.38, "V–V": 3.81, "Cr–Cr": 3.81, "La–Am": 3.83, "La–La": 3.84, "Cr–V": 3.87, "Am–Am": 3.94}, "lowest_mixture_of_other_formulas": [{"formula": "LaCrO3", "space_group": "Pnma", "share_of_atoms": 0.5, "formation_energy_eV_per_atom": -3.199, "structure_is_from": "the Materials Project"}, {"formula": "AmVO3", "space_group": "Pnma", "share_of_atoms": 0.25, "formation_energy_eV_per_atom": -2.972, "structure_is_by_analogy": true}, {"formula": "LaVO3", "space_group": "Pnma", "share_of_atoms": 0.25, "formation_energy_eV_per_atom": -3.264}], "energy_above_that_mixture_meV_per_atom": 31}, "notes_on_the_results": {"notes": ["The crystal's structure is within 0.1 Å of space group Pmm2.", "The crystal's relaxation began in space group Pmm2 with 20 atoms in the primitive cell, and didn't keep that symmetry.", "Through its 12 O, La1 shares faces with 6 La, 4 Cr and 4 V, and corners with 8 La and 4 Am. Through their 12 O, La2 and La3 each share faces with 4 La, 4 Cr, 2 Am and 4 V, and corners with 8 La and 4 Am. Through its 6 O, Cr shares faces with 6 La and 2 Am, and corners with 4 Cr (Cr–O–Cr 155 to 179°) and 2 V. Through its 12 O, Am shares faces with 4 La, 4 Cr, 2 Am and 4 V, and corners with 12 La. Through its 6 O, V shares faces with 6 La and 2 Am, and corners with 2 Cr and 4 V (V–O–V 155 to 179°).", "The formation energy is relative to double hcp La, Cr's fitted energy, distorted double hcp Am (antiferromagnetic in r²SCAN, unlike the real metal), V's fitted energy and O₂'s fitted energy.", "Occupations of the d shells' natural orbitals, out of 1 for each spin, with U = 1 eV on Cr and 1 eV on V: Cr, majority 0.98 × 3, 0.30 × 2 and minority 0.25, 0.24, 0.12, 0.11 × 2; V, majority 0.97, 0.93, 0.26, 0.24, 0.15 and minority 0.23, 0.21, 0.13, 0.10, 0.09.", "The electrons with a U may settle in several states, and this is the lowest that a search found in this cell. The orbitals with a U have less symmetry than the starting structure, and the atoms were free to follow.", "Spin–orbit coupling changes the gap by at most a third, and on average narrows the direct gaps by under a third of the least one, so the bands are taken not to be inverted by it. Its band edges weren't searched for again with spin–orbit coupling, so its gap with that may be too wide."]}, "run_times": {"relaxation_and_ground_state": ["r²SCAN+U single point, 2 runs (20 atoms, 54 k-points, spin-polarised): 2.9 min each on 4 vCPUs (Intel Xeon).", "r²SCAN+U single point, 50 runs (spin-polarised): from 43 s (20 atoms, 108 k-points, light settings) to 15 min (40 atoms, 96 k-points) on 16 vCPUs, summing to 2.7 h.", "r²SCAN+U single point (40 atoms, 54 k-points, spin-polarised, light settings): 6.5 min on 32 vCPUs (Intel Xeon).", "r²SCAN+U search for the lowest filling of the orbitals, 2 runs (spin-polarised, light settings): 1.9 min (40 atoms, 8 k-points) and 5.5 min (20 atoms, 12 k-points) on 4 vCPUs (Intel Xeon).", "r²SCAN+U relaxation, 6 runs (spin-polarised): from 11 min (40 atoms, 36 k-points, 7 steps) to 79 min (40 atoms, 200 k-points, 8 steps) on 16 vCPUs (Intel Xeon), summing to 3.9 h.", "r²SCAN+U single point with band energies, 3 runs (40 atoms, spin-polarised): from 2.1 min (36 k-points, bands at 14 k-points) to 9.3 min (96 k-points, bands at 115 k-points) on 16 vCPUs (Intel Xeon), summing to 17 min.", "r²SCAN+U+SOC single point with band energies (40 atoms, 36 k-points, bands at 14 k-points): 22 min on 16 vCPUs (Intel Xeon).", "Together these used 120 vCPU-hours."]}}